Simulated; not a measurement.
{"fragment": "Hf(NH2)Cl3", "formula": "HfH2NCl3", "face": "HfN(100)", "about": "Part of a network of reactions for the thermal atomic layer deposition of HfN on itself. The slab was cut from the crystal at rev-vdW-DF2's lattice (a = 4.529 Å), and is 6.9 Å thick, with its lowest 50% of atoms held and Hf and N outermost. In rev-vdW-DF2 it had the lowest surface energy of 6 endings with the film's own formula, of 6 low-index faces that aren't polar, each in its smallest cell. In rev-vdW-DF2's tests of this slab with Cl, CO and an adatom, a finer k-mesh than the energies' moved an energy of adsorption by up to 0.02 eV (1.1%), a wider cell (where the site was the same) by 0.01 eV (0.6%), and more held layers by 0.07 eV (3.0%), where the percentages are of those energies' mean size. Its low work function can bring the program's warning of density in the vacuum, but 7.5 Å more vacuum moved the energies of NH₃, NH₂ and Br by at most 0.001 eV (0.1% of their binding). Vibrations are taken on a rigid slab, so by the reduced mass the stretch of a bond to one of its N, other than H's, can be a quarter or more too low.", "method": "Plane-wave PAW DFT. rev-vdW-DF2 made the structures and vibrations, from starts that learned potentials proposed, and r²SCAN+rVV10, optB88-vdW and RPBE are single points on those structures. optB88-vdW is close kin to rev-vdW-DF2, so their agreement shows little, and RPBE has no dispersion, so it binds large fragments too weakly. A star marks what is adsorbed. Each fragment is alone in its cell on a clean face, where a film that grows is crowded and rough. Energies are electronic, with no zero-point energy unless they say so. The slab is Hf40N40, with its lowest 40 atoms held, in a cell of 1.03 nm² by 22.5 Å, with a dipole correction. Its k-mesh is 2×2 shifted for structures and 3×3 for energies, which are extrapolated from a Gaussian smearing of 0.2 eV. Each energy had a search for lower electronic states. rev-vdW-DF2's also tested for a magnet, and the other methods have spin only where it found one. Free molecules and solids were relaxed in rev-vdW-DF2 too, in cells and meshes of their own, and each method has one cutoff for them and the slab. Atoms count as bonded within 1.22 times the sum of their covalent radii plus 0.1 Å, and hollows of different stacking aren't told apart. Wavenumbers are with the slab held still, so by the reduced mass the stretch of a bond to one of its atoms is too low, by up to about half where that atom is much the lighter.", "search": "The learned potential PET-MAD relaxed 112 starts, which were made by docking it at random sites. It then tried 96 changes to the lowest. Another learned potential relaxed 144 more starts. DFT relaxed 2 of the proposed structures.", "known_errors": ["Against 9 binding energies of H, O and small molecules on Ru, Rh and Ir, derived from measurements, the mean absolute error was 0.33 eV (29% of the mean size) in rev-vdW-DF2, 0.49 (43%) in r²SCAN+rVV10, 0.33 (29%) in optB88-vdW and 0.29 (25%) in RPBE. In rev-vdW-DF2, all of them were too strong. RPBE's error is mostly that of NH₃ and two alkanes, which it binds too weakly or not at all. In rev-vdW-DF2, 7 differences between them of over 0.2 eV (0.61 on average) were 25% off, and 100% had the right sign. So rev-vdW-DF2 missed our pass mark (0.2 eV and 25%, with differences under 50% off and 85% right in sign). Trends between faces are barely tested. No measured case had a halogen, a precursor or a large ligand, or was on Mo or a compound.", "In all 26 whole reactions that were checked against tabulated enthalpies (of metal halides, carbonyls and RuO₄), all four methods put the way from the gaseous precursor to the film too far uphill, by a mean 1.6 to 1.9 eV a molecule (47% to 57% of the mean size). Their spread doesn't show this error, and how it's shared among the steps is unknown.", "A random 75 early fragments were searched again, about three times as hard and from another seed. In rev-vdW-DF2 that found a state over 0.1 eV lower (3% of a mean formation energy) in 6 of them, by at most 0.8 eV. The larger ones among them had had about 50 to 65 starts on PET-MAD, where later ones have 112."], "first_starts_that_became_something_else_on_PET-MAD": {"Hf(NH2)Cl2* + Cl*": 1}, "formation_energy_eV": {"reaction": "Hf(solid) + 3 HCl(g) + NH3(g) → Hf(NH2)Cl3* + 2 H2(g)", "rev-vdW-DF2": -9.17, "r²SCAN+rVV10": -10.03, "optB88-vdW": -9.6, "RPBE": -7.32, "range": "2.71 eV, 30% of their mean size (0.86 eV without RPBE)", "signs": "agree"}, "in_rev-vdW-DF2": {"bonded": "Hf to 4 Hf and 1 N; Cl to 1 Hf (×3); N to 1 Hf", "bonds_to_the_slab_Å": {"Hf1–N(s)": [2.1], "Hf1–Hf(s)": [3.15, 3.15, 3.16, 3.16], "Cl2–Hf(s)": [2.63], "Cl3–Hf(s)": [2.64], "Cl4–Hf(s)": [2.64], "N5–Hf(s)": [2.3]}, "own_bonds_Å": {"Hf1–Cl2": 2.5, "Hf1–Cl3": 2.53, "Hf1–Cl4": 2.5, "Hf1–N5": 2.19, "N5–H6": 1.02, "N5–H7": 1.02}, "bader_charge_e": -0.85, "bader_charges_e": {"Hf1": 1.92, "Cl2": -0.71, "Cl3": -0.72, "Cl4": -0.71, "N5": -1.32, "H6": 0.35, "H7": 0.35}, "work_function_eV": {"clean": 2.87, "with_it": 3.23}, "d_band_centre_of_the_bonded_atoms_when_clean_eV": 1.44, "largest_move_of_a_slab_atom_Å": 0.15, "wavenumbers_cm-1": "61 70 79 117 119 165 168 170 186 188 262 277 278 332 472 525 658 665 1485 3348 3423", "poses_and_their_eV_above_it_on_the_structures_mesh": [["Hf to 4 Hf and 1 N; Cl to 1 Hf (×3); N to 1 Hf", 0.0], ["Hf to 1 Hf; Cl to 1 Hf (×3); N to 1 Hf", 1.97]], "structure_Å": "Hf1 0.00 0.00 2.13; Cl2 -1.15 -2.17 2.60; Cl3 2.22 -1.11 2.60; Cl4 1.03 2.22 2.60; N5 -1.95 0.97 2.29; H6 -2.71 0.43 2.72; H7 -1.97 1.91 2.72; Hf(s) -2.08 1.04 0.00; Hf(s) -1.05 -2.06 -0.03; Hf(s) 2.05 -1.03 -0.03; Hf(s) 1.02 2.07 -0.03; N(s) -0.02 0.01 0.03"}, "run_times": ["a search for a fragment's poses with the learned potential PET-MAD (87 atoms): 464 s on 16 vCPUs (Intel Xeon).", "relaxations with a learned potential, and not DFT (87 atoms): 16 s on one shared H100.", "rev-vdW-DF2 relaxation of a slab, 3 runs (80 to 87 atoms): 41 to 334 s each on 16 vCPUs (AMD EPYC, Intel Xeon).", "rev-vdW-DF2 single point on a slab, with a search for lower electronic states, 3 runs (80 to 87 atoms): 29 to 504 s each on 16 vCPUs (AMD EPYC, Intel Xeon).", "r²SCAN+rVV10 single point on a slab, with a search for lower electronic states, 2 runs (80 to 87 atoms): 333 to 399 s each on 16 vCPUs (Intel Xeon).", "optB88-vdW single point on a slab, with a search for lower electronic states, 2 runs (80 to 87 atoms): 63 to 164 s each on 16 vCPUs (AMD EPYC, Intel Xeon).", "RPBE single point on a slab, with a search for lower electronic states, 2 runs (80 to 87 atoms): 51 to 129 s each on 16 vCPUs (AMD EPYC).", "rev-vdW-DF2 force constants of an adsorbate by finite differences in the DFT code, 2 runs (87 atoms): 483 to 963 s each on 16 vCPUs (AMD EPYC, Intel Xeon)."]}